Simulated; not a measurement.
{"formula": "C15H14BrMnN2O3S", "space_group": "P-1", "property": "effective masses", "method": {"name": "r²SCAN+rVV10 without spin–orbit coupling or phonons, as the bare bands' conductivity masses, averaged over each edge's carriers at 300 K", "program": "The DFT code and BoltzTraP2 26.3.1"}, "notes": ["A carrier's mass is the harmonic mean over directions.", "The distance to the next band is the least at one k-point, among the states within 0.1 eV of the edge.", "A density-of-states mass gives the effective density of states at 300 K, and can lie under the conductivity mass where a band isn't parabolic.", "Values are capped at 50 mₑ. A heavier mass is only rough, and the interpolation's noise can make it far too light.", "Coordinates of k are in the reciprocal axes of the conventional cell.", "The remaining notes are on the crystal's structure and ground state.", "In a crystal of molecules, the gap in r²SCAN+rVV10 was typically 35 to 45% narrower than by G₀W₀ in our tests."], "structure": {"cell": {"a": 6.482, "b": 7.658, "c": 16.648, "alpha": 84.52, "beta": 87.72, "gamma": 71.76}, "sites": [["N", "2i", 0.0153, 0.3677, 0.3594], ["N", "2i", 0.2698, 0.4259, 0.2361], ["H", "2i", 0.0515, 0.7022, 0.2244], ["H", "2i", 0.0232, 0.8017, 0.5405], ["H", "2i", 0.0516, 0.4723, 0.8033], ["H", "2i", 0.1969, 0.9447, 0.9505], ["H", "2i", 0.2298, 0.3305, 0.1261], ["H", "2i", 0.2292, 0.1764, 0.6737], ["H", "2i", 0.3015, 0.5574, 0.4754], ["H", "2i", 0.371, 0.5213, 0.3375], ["H", "2i", 0.3232, 0.4459, 0.8911], ["H", "2i", 0.4083, 0.2337, 0.5418], ["H", "2i", 0.4219, 0.6323, 0.2437], ["H", "2i", 0.3999, 0.156, 0.9971], ["H", "2i", 0.5023, 0.2992, 0.1519], ["H", "2i", 0.4146, 0.598, 0.7267], ["Mn", "2i", 0.2493, 0.1737, 0.3015], ["C", "2i", 0.0497, 0.5605, 0.2403], ["C", "2i", 0.0458, 0.4598, 0.6778], ["C", "2i", 0.0769, 0.6625, 0.5692], ["C", "2i", 0.1979, 0.9819, 0.356], ["C", "2i", 0.1945, 0.3134, 0.6432], ["C", "2i", 0.2327, 0.5242, 0.5329], ["C", "2i", 0.2717, 0.8346, 0.9957], ["C", "2i", 0.2914, 0.3457, 0.57], ["C", "2i", 0.3383, 0.3965, 0.1498], ["C", "2i", 0.3443, 0.5632, 0.097], ["C", "2i", 0.4223, 0.5, 0.2752], ["C", "2i", 0.4358, 0.0252, 0.2361], ["C", "2i", 0.4571, 0.1539, 0.3702], ["C", "2i", 0.4799, 0.7785, 0.0238], ["C", "2i", 0.4792, 0.3761, 0.9188], ["O", "2i", 0.1661, 0.8566, 0.3927], ["O", "2i", 0.4055, 0.8754, 0.5831], ["O", "2i", 0.4472, 0.0721, 0.8059], ["S", "2i", 0.1267, 0.6978, 0.0394], ["Br", "2i", 0.0439, 0.8423, 0.7932]], "relaxed_in": "r²SCAN+rVV10", "starting_structure": "a measured one from the Crystallography Open Database"}, "values": {"electron_mass_mₑ": 25, "electron_masses_by_direction_mₑ": {"at 18° from a": 11, "at 19° from the normal to the ac plane": 32, "normal to the ab plane": "over 50"}, "electron_density_of_states_mass_mₑ": 8.8, "effective_density_of_conduction_states_at_300_K_per_cm3": 6.5e+20, "conduction_bottom_at": "zone-boundary point k = (0, 0.5, 0)", "distance_to_the_next_conduction_band_eV": 0.09, "hole_mass_mₑ": 44, "hole_masses_by_direction_mₑ": {"at 11° from b": 24, "at 11° from the normal to the bc plane": 41, "normal to the ab plane": "over 50"}, "hole_density_of_states_mass_mₑ": 11, "effective_density_of_valence_states_at_300_K_per_cm3": 8.7e+20, "valence_top_at": "zone-boundary point k = (0, 0.5, 0)", "distance_to_the_next_valence_band_eV": 0.03}, "ground_state": {"method": "r²SCAN+rVV10", "program": "dft", "energy_above_hull_meV_per_atom": 259, "magnetic_order": "none"}, "notes_on_the_results": {"notes": ["Electrons, whose edge lies at the zone-boundary point k = (0, 0.5, 0): 11.3 mₑ at 18° from a, 32.2 at 19° from the normal to the ac plane and 760 normal to the ab plane, with a harmonic mean of 24.8. Their density-of-states mass, with all bands and valleys, is 8.78 mₑ. At the edge's own wavevector, the next band lies 0.20 eV higher. Among the states within 0.1 eV of the edge, that vertical distance falls to about 0.09 eV.", "Holes, whose edge lies at the zone-boundary point k = (0, 0.5, 0): 23.6 mₑ at 11° from b, 41.3 at 11° from the normal to the bc plane and 650 normal to the ab plane, with a harmonic mean of 44.0. Their density-of-states mass, with all bands and valleys, is 10.7 mₑ. At the edge's own wavevector, the next band lies 0.09 eV lower. Among the states within 0.1 eV of the edge, that vertical distance falls to about 0.03 eV.", "The remaining notes are on the crystal's structure and ground state.", "Its volume ends 7% smaller than in the measured structure from which it began. The calculation leaves out thermal and zero-point expansion."], "on_the_method": {"known_error": "We have no test on crystals of molecules or on bands as narrow as its electrons' and holes', whose masses depend strongly on the functional, and whose real carriers often hop as small polarons."}}, "run_times": {"this_property": ["r²SCAN+rVV10 single point with band energies, 4 runs (74 atoms, 18 k-points): from 17 s (bands at 38 k-points) to 2.7 min (bands at 320 k-points) on 16 vCPUs, summing to 4.7 min.", "BoltzTraP2, band interpolation and Boltzmann transport (74 atoms, 8 bands, 56 irreducible k-points): 3 s on 4 vCPUs (AMD EPYC).", "Together these used 75 vCPU-minutes."]}}